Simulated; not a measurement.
{"formula": "AcSbS3", "space_group": "P2_1/m", "property": "spin–orbit splittings at the band edges", "method": {"name": "r²SCAN with spin–orbit coupling", "program": "dft", "known_error": "In our tests on 11 semiconductors with no atom heavier than tellurium, r²SCAN's split-off energies were typically 5% under the measured ones (in Carrier and Wei, arXiv:cond-mat/0403409), while its gaps are usually too narrow, and its spin splittings have had only one test against measurement (Sakano et al., arXiv:1205.3005)."}, "notes": ["The bands, and so the gap, were made self-consistent with spin–orbit coupling, with no atom moved.", "The crystal has an inversion, which with time reversal keeps every level twofold, so no band's spins are split.", "Coordinates of k are in the reciprocal axes of the conventional cell.", "The remaining notes are on the crystal's structure and ground state.", "The gap in r²SCAN+rVV10 is typically 20 to 30% too narrow, by our tests."], "values": {"r²SCAN_gap_without_the_coupling_eV": 2.14, "r²SCAN_gap_with_the_coupling_eV": 2.13, "valence_top_at": "near k = (0.5, 0.15, −0.5)", "conduction_bottom_at": "zone-boundary point k = (0.5, 0, 0)", "valence_spin_splitting_meV": 0, "valence_spin_splitting_coefficient_α_eV_Å": 0, "conduction_spin_splitting_meV": 0, "conduction_spin_splitting_coefficient_α_eV_Å": 0}, "structure": {"cell": {"a": 5.571, "b": 6.697, "c": 7.191, "beta": 105.68}, "sites": [["Ac", "2e", 0.1799, 0.25, 0.2984], ["Sb", "2e", 0.4239, 0.25, 0.88], ["S", "2e", 0.8562, 0.25, 0.8767], ["S", "4f", 0.2995, 0.5216, 0.6555]], "relaxed_in": "r²SCAN+rVV10", "starting_structure": "a calculated one from the Alexandria database"}, "ground_state": {"method": "r²SCAN+rVV10", "program": "dft", "energy_above_hull_meV_per_atom": 0, "magnetic_order": "none"}, "notes_on_the_results": {"notes": ["Without the coupling, neither edge is a threefold level that lies clear of the other bands, so no split-off energy is given."]}, "run_times": {"this_property": ["r²SCAN single point, 2 runs (10 atoms): 15 s (36 k-points) and 47 s (144 k-points) on 4 vCPUs (Intel Xeon).", "r²SCAN single point with band energies (10 atoms, 36 k-points, bands at 88 k-points): 11 s on 16 vCPUs (Intel Xeon).", "r²SCAN single point with band energies (10 atoms, 36 k-points, bands at 35 k-points): 29 s on 4 vCPUs (Intel Xeon).", "r²SCAN+SOC single point with band energies (10 atoms, 36 k-points, with a search for the band edges over many further k-points): 4.4 min on 16 vCPUs (Intel Xeon).", "Together these used 79 vCPU-minutes."]}}